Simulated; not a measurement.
{"formula": "La2MgPd3Ga4", "space_group": "P-4m2", "property": "electric field gradients and quadrupole couplings", "method": {"name": "r²SCAN", "program": "our DFT code", "known_error": "In our tests on 74 crystals, 83 quadrupole couplings of various elements lay typically 10% from the measured ones, and within 25% four times in five, though small ones can be far off."}, "notes": ["The gradients are for atoms at rest. Vzz is the tensor's principal value of largest size. A coupling is the size of eQVzz/h, for the isotope's tabulated quadrupole moment Q (Stone, IAEA, INDC(NDS)-0833, 2021). A site's number counts its element's sites in the structure's order."], "caution": "Some of these results are doubtful; see the notes after them.", "structure": {"cell": {"a": 4.302, "c": 10.955}, "sites": [["La", "2g", 0, 0.5, 0.2634], ["Mg", "1a", 0, 0, 0], ["Pd", "1b", 0.5, 0.5, 0], ["Pd", "2g", 0, 0.5, 0.6258], ["Ga", "1c", 0.5, 0.5, 0.5], ["Ga", "1d", 0, 0, 0.5], ["Ga", "2g", 0, 0.5, 0.8547]], "relaxed_in": "r²SCAN", "starting_structure": "a calculated one from the Alexandria database"}, "values": {"sites": {"La": {"Vzz_1e21_V_per_m2": 8.03, "asymmetry": 0.14, "isotope": "139La", "quadrupole_coupling_size_MHz": 40.0, "highest_NQR_line_MHz": 8.55}, "Mg": {"Vzz_1e21_V_per_m2": -0.44, "asymmetry": 0.0, "isotope": "25Mg", "quadrupole_coupling_size_MHz": 2.1, "highest_NQR_line_MHz": 0.629}, "Pd1": {"Vzz_1e21_V_per_m2": -2.38, "asymmetry": 0.0, "isotope": "105Pd", "quadrupole_coupling_size_MHz": 37.9, "highest_NQR_line_MHz": 11.4}, "Pd2": {"Vzz_1e21_V_per_m2": 1.48, "asymmetry": 0.51, "isotope": "105Pd", "quadrupole_coupling_size_MHz": 23.7, "highest_NQR_line_MHz": 6.79}, "Ga1": {"Vzz_1e21_V_per_m2": -3.03, "asymmetry": 0.0, "Vzz_axis": "along c", "isotope": "69Ga", "quadrupole_coupling_size_MHz": 12.5, "highest_NQR_line_MHz": 6.26}, "Ga2": {"Vzz_1e21_V_per_m2": -2.87, "asymmetry": 0.0, "Vzz_axis": "along c", "isotope": "69Ga", "quadrupole_coupling_size_MHz": 11.9, "highest_NQR_line_MHz": 5.94}, "Ga3": {"Vzz_1e21_V_per_m2": -1.58, "asymmetry": 0.82, "Vzz_axis": "along c (towards a neighbouring Pd)", "isotope": "69Ga", "quadrupole_coupling_size_MHz": 6.55, "highest_NQR_line_MHz": 3.62}}}, "ground_state": {"method": "r²SCAN", "program": "our DFT code", "energy_above_hull_meV_per_atom": 61, "magnetic_order": "none"}, "notes_on_the_results": {"notes": ["By Löwdin's projections, Ga1's p orbital along the axis of Vzz holds 0.80 electrons, and the two across it 0.70 each on average; Ga2's p orbital along the axis of Vzz holds 0.80 electrons, and the two across it 0.71 each on average; Ga3's p orbital along the axis of Vzz holds 0.87 electrons, and the two across it 0.88 each on average. These counts move charge from anions to cations, so they compare only between sites with like neighbours, and to about 0.03 electron. In our tests an imbalance of under 0.2 electron followed the gradient poorly.", "The gradient at Pd1 and Pd2 is what is left of large parts that cancel. In our repeats of gradients over 0.3 × 10²¹ V/m² that passed our other checks, our DFT code's and VASP's sizes differed by over a quarter at 3 of 36 sites of Pd and 12 of 55 of Pt.", "At La, Mg, Pd1 and Pd2, a coarser mesh of k-points may change the gradient by up to a quarter, or by 0.04 × 10²¹ V/m² where it is small.", "Where the asymmetry is near 1, Vzz's sign and axis say little."]}, "run_times": {"this_property": ["Our DFT code, r²SCAN single point with electric field gradients, 2 runs (10 atoms): 19 s (968 k-points) and 33 s (1,960 k-points) on 16 vCPUs (AMD EPYC).", "Our DFT code, r²SCAN single point (10 atoms, 432 k-points): 43 s on 4 vCPUs (AMD EPYC).", "Together these used 17 vCPU-minutes."]}}